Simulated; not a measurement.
{"formula": "Sr3Ti2VO9", "space_group": "C2/m", "property": "a calculation that gave no result", "of": {"calculation": "spin-polarised G₀W₀", "settings": {"start": "HSE06"}}, "method": {"name": "spin-polarised G₀W₀, for the crystal as relaxed in r²SCAN+U (U = 1.4 eV on Ti and 1 eV on V)", "program": "VASP 6.6.1"}, "notes": ["The remaining notes are on the crystal's structure and ground state.", "r²SCAN+U can choose the wrong magnetic order, or give one to a crystal that really has none.", "A U can give moments to a compound with one d electron that really has none, as it does the metal SrVO₃, and VO₂, whose ions really pair.", "With a U, an order of the d orbitals can distort a crystal far more than it really does."], "structure": {"cell": {"a": 9.503, "b": 5.532, "c": 6.745, "beta": 90.78}, "sites": [["Sr", "2a", 0, 0, 0], ["Sr", "4i", 0.3334, 0, 0.334], ["Ti", "4i", 0.3347, 0, 0.8319], ["V", "2c", 0, 0, 0.5], ["O", "2b", 0, 0.5, 0], ["O", "4e", 0.25, 0.25, 0], ["O", "4i", 0.1558, 0, 0.6672], ["O", "8j", 0.089, 0.2518, 0.3361]], "relaxed_in": "r²SCAN+U (U = 1.4 eV on Ti and 1 eV on V)", "starting_structure": "a calculated one from the Alexandria database"}, "ground_state": {"method": "r²SCAN+U", "program": "our DFT code", "energy_above_hull_meV_per_atom": 3, "magnetic_order": "antiferromagnetic"}, "notes_on_the_results": {"notes": ["GW on this cell needed more memory than we give it.", "The remaining notes are on the crystal's structure and ground state.", "The crystal's relaxation began in space group P-3m1 with 15 atoms in the primitive cell, and didn't keep that symmetry."]}, "run_times": {"this_calculation": ["VASP, G₀W₀@HSE06 quasiparticle energies with ground states in r²SCAN+U and HSE06 (30 atoms, 2 k-points, 928 bands, 100 eV screening cutoff, spin-polarised): 45 min on 16 vCPUs (AMD EPYC).", "VASP, G₀W₀@HSE06 quasiparticle energies with ground states in r²SCAN+U and HSE06, out of memory (30 atoms, 2×2×2 k-mesh, 100 eV screening cutoff, spin-polarised): 49 min on 32 vCPUs (Intel Xeon).", "Together these used 38 vCPU-hours."]}}